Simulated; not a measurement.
{"formula": "CaPtF5", "space_group": "C2/c", "property": "electronic permittivity and Born charges", "method": {"name": "HSE06 perturbation theory, with the ions held, on the structure from r²SCAN, in its magnetic order", "program": "dft", "known_error": "In our tests of HSE06 on 15 magnetic insulators, beside four in which it gave no value or didn't finish, the electronic permittivity was typically 6% from the measured one, and no crystal's mean error was much over 10%, except in two compounds of Eu, whose values were 20 and 51% too high, but no tested crystal had a moment on a 4d or 5d metal."}, "notes": ["The indices and the reflectance, at normal incidence, hold well below the gap and above the vibrations, and the polarisability is by Clausius and Mossotti's relation. A single permittivity is a mean over directions, and the single index and the reflectance follow from the mean electronic permittivity. The principal indices are listed lowest first, and the birefringence is their spread.", "Tensors have x along a and y in the plane of a and b, and a Born tensor is that of the atom at its site's listed position, with a row for each direction of the field. An element's sites are numbered in the structure's order.", "The structure's stability wasn't tested in HSE06.", "The values leave out spin–orbit coupling.", "The remaining notes are on the crystal's structure and ground state.", "With spin–orbit coupling a gap in r²SCAN is usually too narrow, so it needn't be nearer the real one than the gap without.", "The magnetic orders were compared without spin–orbit coupling, which is strong on Pt, and can change which is lowest.", "r²SCAN can choose the wrong magnetic order, or give one to a crystal that really has none."], "caution": "Some of these results are doubtful; see the notes after them.", "structure": {"cell": {"a": 9.304, "b": 6.436, "c": 8.348, "beta": 116.82}, "sites": [["Ca", "4e", 0, 0.4642, 0.25], ["Pt", "4a", 0, 0, 0], ["F", "4e", 0, 0.1101, 0.25], ["F", "8f", 0.0039, 0.3063, 0.971], ["F", "8f", 0.2362, 0.0074, 0.62]], "relaxed_in": "r²SCAN", "starting_structure": "a guess, made by putting other elements into another crystal's structure, and relaxing or resizing it with learned potentials"}, "values": {"electronic_permittivity": 2.72, "refractive_index": 1.65, "principal_refractive_indices": [1.523, 1.533, 1.864], "birefringence": 0.341, "reflectance_below_the_gap": 0.06, "electronic_polarisability_Å3_per_formula_unit": 9.68, "electronic_permittivity_tensor": [[2.56, 0, -0.47], [0, 2.35, 0], [-0.47, 0, 3.24]], "born_charges_e": [{"site": "Ca", "mean": 2.6, "tensor": [[2.73, 0, 0.21], [0, 2.68, 0], [0.22, 0, 2.39]]}, {"site": "Pt", "mean": 2.93, "tensor": [[2.91, -0.3, 0], [-0.12, 2.93, 0.19], [-0.01, 0.53, 2.93]]}, {"site": "F1", "mean": -1.3, "tensor": [[-0.84, 0, 0.83], [0, -1.0, 0], [0.82, 0, -2.06]]}, {"site": "F2", "mean": -1.06, "tensor": [[-0.54, -0.12, 0.18], [-0.12, -1.83, 0.22], [0.18, 0.21, -0.8]]}, {"site": "F3", "mean": -1.06, "tensor": [[-1.86, -0.09, -0.69], [-0.05, -0.47, -0.01], [-0.7, -0.02, -0.84]]}]}, "ground_state": {"method": "r²SCAN", "program": "dft", "energy_above_hull_meV_per_atom": 106, "magnetic_order": "antiferromagnetic"}, "notes_on_the_results": {"notes": ["Where the gap without exact exchange is narrow or closed, as it is here, HSE06's electronic permittivity can be far off.", "The remaining notes are on the crystal's structure and ground state.", "Without a U, the gap in r²SCAN of a compound with moments on an open d shell can be several times too narrow."]}, "run_times": {"this_property": ["HSE06 single point (14 atoms, 45 k-points, spin-polarised): 37 s on 16 vCPUs (Intel Xeon).", "HSE06 DFPT permittivity and Born charges with their ground state (14 atoms, 45 k-points, further k-points of its own for the field's response, spin-polarised): 6.9 min on 32 vCPUs (AMD EPYC).", "Together these used 3.9 vCPU-hours."]}}